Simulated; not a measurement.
{"formula": "Ba5(PO4)3Br", "space_group": "P6_3/m", "property": "lattice thermal conductivity", "of": {"temperature_K": 600}, "method": {"name": "the phonons' Boltzmann equation with three-phonon, four-phonon and isotope scattering, and wave-like tunnelling between branches, on forces from r²SCAN", "program": "The DFT code, phono3py 4.13 and FourPhonon 1.3, with our own scripts for the force constants", "known_error": "In our tests near 300 K, some in PBEsol, crystals that were too anharmonic for this method or had imaginary modes came out at 0.3 to 4 times the measured value."}, "notes": ["An element's sites are numbered in the order in which the structure lists them.", "Wavevectors q are in the reciprocal axes of the conventional cell.", "The remaining notes are on the crystal's structure and ground state.", "The gap in r²SCAN is typically 20 to 30% too narrow, by our tests."], "caution": "Some of these results are doubtful; see the notes after them.", "structure": {"cell": {"a": 10.384, "c": 7.681}, "sites": [["Ba", "4f", "1/3", "2/3", 0.0017], ["Ba", "6h", 0.0147, 0.2678, 0.25], ["P", "6h", 0.4096, 0.3703, 0.25], ["O", "6h", 0.131, 0.653, 0.25], ["O", "6h", 0.5397, 0.1221, 0.25], ["O", "12i", 0.0892, 0.3598, 0.5862], ["Br", "2b", 0, 0, 0]], "relaxed_in": "r²SCAN", "starting_structure": "a measured one from the Crystallography Open Database"}, "values": {"conductivity_W_per_m_K": null}, "ground_state": {"method": "r²SCAN", "program": "dft", "energy_above_hull_meV_per_atom": 0, "magnetic_order": "none"}, "notes_on_the_results": {"notes": ["The conductivity isn't settled, since at 600 K the calculated widths of its phonons are on average 11.7% of their frequencies, and we trust this perturbation theory only up to 8%. Without four-phonon scattering, whose calculated rates are unsure once they are so high, the mean width would be 6.2%. The fitted force constants give no imaginary phonon.", "The solution itself came to 0.75 W/(m K), as a mean over directions. That and the figures below may be far off, and count as no values. In our tests, crystals that were too anharmonic mostly came out at 0.4 to 0.9 times their measured conductivities, but CuI at 4 times. The force constants were fitted to the forces in 34 randomly displaced supercells, with Born charges found by perturbation theory with r²SCAN.", "By direction, the solution came to 0.71 W/(m K) in the plane of a and b, and 0.83 along c.", "The heat capacity is 2.18 MJ/(m³ K). In displacements as large as classical thermal motion's, the cubic forces are 21% of the harmonic ones. The strongest bonds set that figure, which says little of a loosely held atom. Over all the modes, most of which carry little heat, the phonons' widths are on average 11.7% of their frequencies, and would be 6.2% without four-phonon scattering. Four-phonon collisions make 21% of the scattering of those that carry the heat.", "Half of the heat is carried by phonons below 35 cm⁻¹, and nine tenths below 101, in a spectrum that reaches 1071 and whose widest gap runs from 582 to 925. Half is carried by free paths of over 9.5 nm, in modes that hold 0.34% of the heat capacity. Half is carried by phonons that are faster than 2.3 km/s, and half by those that live longer than 3.9 ps. These medians follow whichever modes still carry the heat, so more scattering can raise them.", "By frequency, in steps of 20 cm⁻¹ from zero, the shares of the heat are 15, 41, 27, 3, 4, 2, 1, 1, 1 and 0%, with 5% above 200. By branch, counted from the lowest at each wavevector, the first 6 carry 23, 29, 28, 1, 1 and 0%, and the other 120 together 18%.", "These are the 8 modes with the largest shares of the heat on this mesh of 125 wavevectors, each with its number of equivalent wavevectors, its frequency, speed and lifetime, and their joint share: branch 3 at q = (1/5, 0, 0), ×6, 32 cm⁻¹, 4.2 km/s, 4.5 ps, 10.6%; branch 2 at q = (1/5, 0, 0), ×6, 19 cm⁻¹, 2.5 km/s, 10.0 ps, 8.8%; branch 3 at q = (1/5, 0, 1/5), ×12, 53 cm⁻¹, 4.0 km/s, 1.9 ps, 8.4%; branch 3 at q = (0, 0, 1/5), ×2, 43 cm⁻¹, 4.7 km/s, 5.5 ps, 7.4%; branch 2 at q = (1/5, 0, 1/5), ×12, 28 cm⁻¹, 2.3 km/s, 4.6 ps, 6.6%; branch 1 at q = (1/5, 0, 1/5), ×12, 27 cm⁻¹, 2.2 km/s, 4.6 ps, 6.4%; branch 1 at q = (1/5, 0, 0), ×6, 18 cm⁻¹, 2.3 km/s, 8.6 ps, 6.2%; branch 2 at q = (1/5, 1/5, 1/5), ×12, 37 cm⁻¹, 2.2 km/s, 2.4 ps, 2.5%. The modes nearest Γ also stand for the longer waves that the mesh misses, so their shares, and those of the lowest frequencies, depend on the mesh. The four-phonon rates are sampled at random, so the lifetime and share of a mode that is scattered mostly that way can be far off.", "It would be 17% higher without four-phonon scattering, the same with one isotope of each element, and the same by relaxation times. Tunnelling between modes gives 55% of it, or 0.41 W/(m K), which is left out of the shares of the heat above. Our own correction for the longest sound waves, which phono3py's mesh samples poorly, gives 11% of the conductivity. In grains of 100 nm, whose walls scatter every phonon, it is 0.71 W/(m K), or 95% as much. That includes 0.41 W/(m K) of tunnelling, which was calculated again with the walls' scattering added to the modes' widths. Of the heat in those grains, tunnelling aside, half is carried below 37 cm⁻¹ and nine tenths below 110, and the lowest three branches carry 77%. With tunnelling, the conductivity within such a grain is 0.67 W/(m K) along a, 0.67 along b and 0.78 along c. Tunnelling isn't calculated again for the mean values without four-phonon scattering and with one isotope of each element, but is held at 0.41 W/(m K).", "By the fitted force constants, the lowest optical mode at Γ is 59 cm⁻¹, moving the atoms mostly perpendicular to c, with 83% of its kinetic energy on Ba (47% on Ba2 and 36% on Ba1) and 15% on O; and the lowest mode of the waves that double the cell, at M, is 39 cm⁻¹, moving the atoms mostly perpendicular to c, with 74% of its kinetic energy on Ba (41% on Ba1 and 33% on Ba2) and 19% on O. Under 40 cm⁻¹ the fit can be off by tens of cm⁻¹, and can hide a weak instability. A mode can be low because its atoms are heavy, so these shares needn't show which atom is held most loosely.", "At 600 K its phonons are strongly damped. Heat then also shifts their frequencies, which is left out, and can change the value by a third or more.", "A separate calculation of its harmonic spectrum, by frozen waves, found no imaginary mode at its own wavevectors."]}, "run_times": {"this_property": ["Drawing of randomly displaced supercells: 3 s on 4 vCPUs (AMD EPYC).", "r²SCAN single point, 38 runs: from 12 s (126 atoms, 2 k-points) to 39 s (210 atoms, 2 k-points) on 16 vCPUs (AMD EPYC), summing to 14 min.", "r²SCAN DFPT permittivity and Born charges with their ground state (42 atoms, 3×3×3 k-mesh, further k-points of its own for the field's response): 43 s on 16 vCPUs (AMD EPYC).", "phono3py and FourPhonon, phonon Boltzmann transport with three-phonon scattering and randomly sampled four-phonon processes, after a fit of force constants to given forces (42 atoms, 125 three-phonon q-points): 5.8 min on 16 vCPUs (AMD EPYC).", "Together these used 5.6 vCPU-hours."]}}